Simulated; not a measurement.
{"formula": "Y2TiRh2", "space_group": "C2/c", "property": "plasma frequency and Fermi velocity", "method": {"name": "r²SCAN", "program": "The DFT code and BoltzTraP2 26.3.1", "known_error": "In our tests on 28 metals, its plasma frequencies missed the measured ones by 13% in the median and were mostly too high, most of all in the magnets Fe and FeSn, at 1.7 and 2.6 times the measured."}, "notes": ["BoltzTraP2 interpolated the bands from 16194 irreducible k-points. The sums over the Fermi surface are at 300 K, without spin–orbit coupling, averaged over magnetic domains. The plasma frequency is Drude's, unscreened. All electrons are taken to have one mean free path λ, which isn't calculated. Correlations that make electrons heavier are left out.", "These are the figures of the magnetic order that is given, and can change much with that order."], "caution": "The crystal's structure or ground state is in some doubt; see the notes after the results.", "structure": {"cell": {"a": 10.229, "b": 5.719, "c": 7.328, "beta": 102.5}, "sites": [["Y", "8f", 0.1484, 0.1236, 0.1491], ["Ti", "4e", 0, 0.6066, 0.25], ["Rh", "8f", 0.1312, 0.362, 0.5005]], "relaxed_in": "r²SCAN", "starting_structure": "a calculated one from the Alexandria database"}, "values": {"plasma_frequency_eV": 1.74, "rms_fermi_velocity_1e5_m_per_s": 1.77, "resistivity_times_mean_free_path_1e-16_ohm_m2": 31.6, "lowest_plasma_frequency_eV": 1.57, "highest_plasma_frequency_eV": 1.98, "resistivity_times_mean_free_path_along_best_axis_1e-16_ohm_m2": 24.7, "resistivity_times_mean_free_path_along_worst_axis_1e-16_ohm_m2": 37.2}, "ground_state": {"method": "r²SCAN", "program": "dft", "energy_above_hull_meV_per_atom": 20, "magnetic_order": "antiferromagnetic", "kind_of_order_is_decided_in_this_method": false}, "notes_on_the_results": {"notes": ["The plasma frequency is 1.98 eV along a, 1.63 along b and 1.57 normal to the ab plane, with a root mean square of 1.74. On their own k-mesh, these sums have 0.77 states per eV and atom at the Fermi level.", "The resistivity times λ is 24.7 × 10⁻¹⁶ Ω m² along a, 36.3 along b and 37.2 normal to the ab plane, with a harmonic mean of 31.6.", "The remaining notes are on the crystal's structure and ground state.", "The magnetic order is undecided, since the lowest states are too close to rank with confidence. DFT often gives a metal weak moments that the real one lacks, so this one's may not be real."]}, "run_times": {"this_property": ["r²SCAN single point with band energies, 82 runs (20 atoms, 240 k-points, spin-polarised): from 2.6 min (bands at 332 k-points) to 6.2 min (bands at 330 k-points) on 16 vCPUs, summing to 5.4 h.", "BoltzTraP2, band interpolation and Boltzmann transport, 4 runs (20 atoms): from 4 s (28 bands, 98 irreducible k-points) to 24 s (30 bands, 1,982 irreducible k-points) on 4 vCPUs (Intel Xeon), summing to 39 s.", "BoltzTraP2, band interpolation and Boltzmann transport, 2 runs (20 atoms, 30 bands): 93 s (5,636 irreducible k-points) and 15 min (16,194 irreducible k-points) on 32 vCPUs.", "Together these used 95 vCPU-hours."]}}